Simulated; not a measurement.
{"formula": "CdS", "space_group": "P6_3mc", "property": "relaxed structure and ground state", "method": {"name": "r²SCAN+D3", "program": "dft", "in_general": "The crystal is relaxed with density functional theory in a plane-wave PAW code, using r²SCAN+D3, with spin. That is r²SCAN, a meta-GGA functional, with the D3(BJ) correction for dispersion forces. DFT starts from a learned potential's guess (PET-MAD or PET-OMat) where that lies near the starting structure, and from the starting structure too where the guess goes far. A few collinear magnetic orders are tried wherever a moment survives, and the relaxation keeps the starting symmetry unless such an order lowers it. All this is at 0 K, for perfectly ordered crystals, without zero-point energy, spin–orbit coupling or a Hubbard U. D3 adds an attraction between pairs of atoms, whose strength goes by their elements and their numbers of neighbours. It is used with Becke–Johnson damping and without its three-body term. D4 has one, but its pair terms differ too, since they depend on charges and have other fitted numbers. In the binding between layers, chains or molecules, that difference outweighed the triples in about half of 38 crystals that we compared. For some elements the pairs' strength can change abruptly with the number of neighbours, which put steps of up to 75 meV per atom in the energies of their measured crystals as we scaled the cells. Such steps turned up with Cr, Mn, Fe, Co, Ni, Ge, Mo, Tc, Ru, Pd, In, Sn, W, Re, Tl and Pb, though seldom with some of them."}, "structure": {"cell": {"a": 4.144, "c": 6.728}, "sites": [["Cd", "2b", "1/3", "2/3", 0], ["S", "2b", "1/3", "2/3", 0.3773]], "relaxed_in": "r²SCAN+D3", "starting_structure": "a measured one from the Crystallography Open Database", "before_relaxation": {"space_group": "P6_3mc", "cell": {"a": 4.15, "c": 6.737}, "sites": [["Cd", "2b", "1/3", "2/3", 0], ["S", "2b", "1/3", "2/3", 0.375]]}}, "values": {"volume_Å3_per_atom": 25.01, "density_g_per_cm3": 4.8, "formation_energy_eV_per_atom": -0.797, "band_gap_eV": 1.67, "least_direct_gap_eV": 1.67, "magnetic_order": "none"}, "measured": ["Measured at an unlisted temperature: a = 4.150 Å and c = 6.737 Å (Ulrich and Zachariasen, Zeitschrift für Kristallographie, 1925; COD 1011054). Cells that old were often given in kX units, and so may be 0.2% too short. The relaxed volume is 0.4% smaller. In the measured cell, the relaxed fractional coordinates put every atom within 0.01 Å of its measured place."], "notes_on_the_results": {"notes": ["Relaxed CdS: space group P6_3mc, 4 atoms in the primitive cell, 25.01 Å³ per atom, 4.80 g/cm³", "Neighbours: Cd has 4 S (3 at 2.53 and 1 at 2.54 Å) [CdS₄ tetrahedron]. S has 4 Cd (3 at 2.53 and 1 at 2.54 Å).", "Formation energy: −0.797 eV per atom, from hcp Cd (space group P6_3/mmc) and orthorhombic S₈ (space group Fddd).", "Magnetism: no moments survive from a start with parallel spins.", "Band gap (r²SCAN+D3): 1.67 eV, direct, at Γ."]}, "run_times": {"this_calculation": ["r²SCAN+D3 single point, 2 runs (4 atoms): 7 s (486 k-points) and 8 s (144 k-points, spin-polarised) on 4 vCPUs (Intel Xeon).", "r²SCAN+D3 relaxation (4 atoms, 144 k-points, 4 steps): 8 s on 4 vCPUs (Intel Xeon).", "r²SCAN+D3 single point with band energies, 2 runs (4 atoms, 144 k-points): 3 s (bands at 3 k-points) and 13 s (bands at 64 k-points) on 4 vCPUs (Intel Xeon).", "s-dftd3, D3 dispersion energies at several volumes (4 atoms): 1 s on 4 vCPUs (AMD EPYC).", "Together these used 2.7 vCPU-minutes."]}}